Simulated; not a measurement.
{"material": "amorphous Si₄₄Al₃₃Ca₂₃ oxynitride with 50% N", "family": "silicate glasses and oxynitrides", "design": {"base": "Si", "second": "Al", "second_percent": 33, "third": "Ca", "third_percent": 23, "fourth": null, "fourth_percent": 0, "nitrogen": 50}, "nominal_atomic_percent": {"Al": 14.45, "Ca": 10.07, "N": 28.11, "O": 28.11, "Si": 19.26}, "method": "One cell of this glass, which learned potentials quenched from the melt and DFT then relaxed. One cell's values scatter about the glass's. Springs kept the hot anions from pairing. So fast a quench leaves more disorder than a real glass has, and the composition may really crystallise or unmix. VASP then calculated the cells in r²SCAN+rVV10 at one k-point, without spin. A cell counts as relaxed if no force is over 0.15 eV/Å. A learned potential proposes how the ions follow a strain or a field, and directions in which it slides are pinned. That can leave one cell's modulus a fifth too high. The moduli are Voigt's averages, an upper bound. Neighbours are counted within 1.32 times the cation's usual distance to its three nearest anions, and their means are over the cations. The mean bond length averages each kind of bond's median. The formation energy is from the elements' crystals and molecules, whose runs had their own cutoff and k-meshes, with no correction. The electrons' responses are plain r²SCAN's. The spectrum is of independent electrons on a finer mesh, with the empty bands raised by HSE06's shift. Tauc's line is fitted where α is 30,000 to 200,000 per cm, and no gap is given where it ends well below the cells' lowest transitions. The index is at 633 nm, from ε∞ in a finite field, with that spectrum's dispersion.", "check_against_measurements": {"summary": "Against measurements on dense films and bulk glasses of oxides and oxynitrides, this method's mean error, and its root-mean-square error in a change, were: density 1% low and 5% (45 cases); Young's modulus 18% low and 21% (29 cases); index 1% high and 3% (34 cases); dielectric constant κ 3% low and 37% (76 cases); Tauc gap 13% low and 23% (31 cases, and 1 with no value). Over amorphous materials of all sorts, they were 1% high and 2% for 50 bond lengths, and 1% high and 13% for 53 coordination numbers. No formation energy or thermal conductivity was compared.", "properties": {"density": {"bar": "met", "least_change_taken_as_resolved": "12%"}, "Young's modulus": {"bar": "missed, with an error in a change of 21% (23% among films), against a bar of 11% and 64% for predicting no change", "least_change_taken_as_resolved": "26%"}, "refractive index": {"bar": "missed, with an error in a change of 4.1% among films, against a bar of 3.5% and 19% for predicting no change", "least_change_taken_as_resolved": "7%"}, "dielectric constant κ": {"bar": "missed, with an error in a change of 37% (45% among films), against a bar of 15% and 90% for predicting no change", "least_change_taken_as_resolved": "45%"}, "Tauc gap": {"bar": "missed, with an error in a change of 23%, against a bar of 9% and 39% for predicting no change", "least_change_taken_as_resolved": "26%"}, "mean bond length": {"bar": "missed, with an error in a change of 2.7% among films, against a bar of 2% and 22% for predicting no change", "least_change_taken_as_resolved": "4%"}, "mean coordination number": {"bar": "missed, with an error in a change of 13% (15% among films), against a bar of 10% and 69% for predicting no change", "least_change_taken_as_resolved": "17%"}}}, "atoms_in_the_cell": {"Al": 15, "Ca": 10, "N": 29, "O": 29, "Si": 20}, "density_g_per_cm3": 2.955, "youngs_modulus_gpa": 147.203, "mean_coordination": 4.6, "mean_bond_length_angstrom": 1.983, "formation_energy_ev_per_atom": -2.194, "bulk_modulus_gpa": 91.615, "shear_modulus_gpa": 59.731, "failures": [], "structure_from_the_learned_potential": {"cubic_cell_side_angstrom": 10.814, "positions_angstrom": {"Al": [[3.855, 4.06, 1.473], [1.135, 2.558, 2.17], [9.493, 5.807, 3.262], [3.874, 5.769, 4.385], [8.939, 10.529, 7.607], [2.325, 3.137, 5.118], [1.575, 5.585, 2.822], [7.115, 7.576, 7.586], [3.642, 0.041, 5.89], [0.349, 9.8, 9.428], [7.984, 3.643, 3.86], [5.637, 10.193, 2.099], [6.601, 10.489, 5.526], [0.944, 5.899, 5.769], [1.458, 0.479, 4.14]], "Ca": [[3.747, 5.063, 7.824], [9.688, 0.602, 1.369], [0.108, 7.934, 0.945], [3.189, 8.648, 8.112], [2.907, 1.645, 9.684], [5.177, 2.582, 5.446], [5.432, 7.875, 0.024], [8.528, 4.779, 6.916], [9.55, 8.765, 4.593], [5.963, 10.649, 8.724]], "N": [[1.459, 5.508, 0.761], [2.988, 1.407, 4.793], [4.157, 5.664, 0.235], [8.074, 2.761, 10.691], [5.601, 3.584, 1.058], [9.781, 3.134, 8.264], [1.041, 3.936, 6.357], [8.372, 0.084, 5.903], [1.703, 10.367, 10.472], [5.518, 1.776, 9.839], [10.687, 10.191, 7.737], [5.2, 7.32, 7.687], [8.803, 4.298, 2.397], [8.523, 7.718, 0.32], [1.439, 7.364, 6.841], [5.356, 6.818, 4.786], [1.163, 9.524, 5.023], [10.132, 5.48, 5.01], [9.205, 2.951, 5.104], [0.182, 0.994, 5.416], [6.696, 0.896, 1.514], [1.101, 3.715, 3.695], [2.199, 6.651, 4.492], [6.153, 10.644, 3.813], [8.063, 7.04, 3.4], [10.745, 3.056, 0.794], [3.692, 8.901, 5.753], [2.522, 2.946, 0.979], [1.665, 3.672, 9.217]], "O": [[2.365, 0.028, 7.179], [9.166, 9.206, 2.363], [5.285, 0.45, 6.482], [9.328, 5.162, 10.671], [7.84, 6.888, 6.094], [2.38, 6.563, 9.152], [5.597, 4.491, 9.187], [4.179, 9.542, 9.815], [6.684, 2.492, 3.795], [8.747, 0.983, 3.458], [6.847, 9.627, 10.419], [6.776, 5.929, 0.202], [3.418, 5.08, 2.83], [0.095, 6.64, 2.691], [9.65, 9.984, 10.388], [7.933, 6.402, 8.729], [8.149, 8.985, 8.374], [4.461, 2.892, 7.601], [8.225, 0.826, 8.746], [6.416, 8.588, 1.929], [7.18, 2.993, 7.961], [3.686, 4.316, 5.404], [0.009, 5.575, 8.115], [0.832, 0.877, 2.578], [0.278, 7.97, 9.398], [6.451, 8.904, 6.215], [7.112, 4.824, 4.822], [3.994, 10.015, 1.501], [2.696, 7.949, 0.546]], "Si": [[0.43, 3.876, 8.079], [3.065, 9.601, 0.225], [8.214, 6.246, 10.309], [6.446, 2.189, 0.427], [8.471, 2.433, 8.964], [7.971, 8.132, 2.059], [5.673, 2.932, 8.639], [0.903, 6.893, 8.385], [5.592, 4.86, 10.774], [9.203, 3.804, 0.82], [1.319, 3.866, 0.077], [5.089, 7.937, 6.072], [10.659, 3.839, 4.974], [9.352, 1.245, 5.068], [7.036, 6.451, 4.692], [7.08, 1.059, 3.15], [2.163, 8.162, 5.379], [2.674, 6.374, 0.003], [8.301, 9.114, 10.092], [0.852, 10.615, 6.473]]}}, "structure_relaxed_by_dft": {"cubic_cell_side_angstrom": 10.792, "positions_angstrom": {"Al": [[3.855, 4.048, 1.464], [1.153, 2.536, 2.161], [9.477, 5.801, 3.256], [3.873, 5.769, 4.363], [8.913, 10.494, 7.59], [2.335, 3.133, 5.104], [1.571, 5.561, 2.812], [7.095, 7.562, 7.573], [3.643, 0.061, 5.89], [0.333, 9.792, 9.413], [7.959, 3.626, 3.847], [5.623, 10.165, 2.104], [6.592, 10.465, 5.528], [0.943, 5.89, 5.759], [1.462, 0.479, 4.133]], "Ca": [[3.743, 5.057, 7.815], [9.69, 0.61, 1.352], [0.126, 7.932, 0.949], [3.167, 8.625, 8.103], [2.901, 1.626, 9.651], [5.198, 2.607, 5.46], [5.372, 7.862, 0.044], [8.515, 4.773, 6.894], [9.519, 8.739, 4.583], [5.932, 10.62, 8.705]], "N": [[1.443, 5.495, 0.76], [2.992, 1.406, 4.781], [4.148, 5.652, 0.23], [8.059, 2.752, 10.663], [5.6, 3.575, 1.063], [9.766, 3.112, 8.238], [1.045, 3.93, 6.338], [8.363, 0.081, 5.885], [1.665, 10.349, 10.484], [5.5, 1.766, 9.821], [10.664, 10.173, 7.719], [5.168, 7.273, 7.67], [8.782, 4.296, 2.39], [8.525, 7.702, 0.32], [1.44, 7.352, 6.829], [5.343, 6.832, 4.762], [1.162, 9.515, 5.015], [10.11, 5.468, 4.998], [9.18, 2.95, 5.097], [0.193, 1.014, 5.408], [6.681, 0.879, 1.507], [1.105, 3.702, 3.683], [2.198, 6.645, 4.48], [6.166, 10.59, 3.811], [8.046, 7.029, 3.384], [10.726, 3.038, 0.797], [3.684, 8.9, 5.755], [2.527, 2.93, 0.964], [1.671, 3.666, 9.195]], "O": [[2.365, 0.038, 7.18], [9.157, 9.195, 2.353], [5.283, 0.47, 6.47], [9.314, 5.147, 10.642], [7.825, 6.894, 6.07], [2.368, 6.543, 9.133], [5.592, 4.479, 9.171], [4.148, 9.55, 9.79], [6.669, 2.467, 3.788], [8.748, 0.986, 3.441], [6.81, 9.576, 10.381], [6.761, 5.934, 0.201], [3.409, 5.072, 2.815], [0.099, 6.634, 2.687], [9.614, 9.974, 10.365], [7.921, 6.385, 8.699], [8.145, 8.95, 8.356], [4.437, 2.89, 7.59], [8.19, 0.811, 8.724], [6.401, 8.564, 1.916], [7.16, 2.98, 7.93], [3.693, 4.317, 5.389], [0.002, 5.559, 8.094], [0.839, 0.862, 2.57], [0.274, 7.963, 9.382], [6.42, 8.902, 6.268], [7.096, 4.816, 4.812], [3.979, 9.983, 1.51], [2.698, 7.93, 0.54]], "Si": [[0.436, 3.863, 8.057], [3.039, 9.593, 0.233], [8.203, 6.236, 10.281], [6.434, 2.179, 0.428], [8.453, 2.417, 8.943], [7.959, 8.118, 2.044], [5.657, 2.919, 8.624], [0.893, 6.882, 8.366], [5.586, 4.853, 10.759], [9.187, 3.792, 0.816], [1.317, 3.851, 0.078], [5.069, 7.924, 6.07], [10.638, 3.827, 4.954], [9.34, 1.245, 5.058], [7.015, 6.447, 4.673], [7.077, 1.035, 3.141], [2.159, 8.152, 5.368], [2.661, 6.351, 0.001], [8.278, 9.087, 10.066], [0.851, 10.607, 6.462]]}}, "run_times": ["melt and quench on the learned potential PET-MAD-S 1.6 (with VASP's single points, to correct its pressure), 6 runs (100 to 103 atoms): 3,929 to 4,127 s each on 4 vCPUs (Intel Xeon).", "r²SCAN+rVV10 relaxation in VASP, 6 runs (100 to 103 atoms): 250 to 612 s each on 16 vCPUs (AMD EPYC, Intel Xeon).", "r²SCAN response to a field in VASP, 4 runs (100 to 103 atoms): 669 to 909 s each on 16 vCPUs (Intel Xeon).", "r²SCAN+rVV10 force constants in VASP, 4 runs (100 to 103 atoms): 383 to 806 s each on 16 vCPUs (AMD EPYC, Intel Xeon).", "r²SCAN+rVV10 elastic constants in VASP, 6 runs (100 to 103 atoms): 659 to 1,356 s each on 16 vCPUs (AMD EPYC, Intel Xeon).", "HSE06 levels in VASP, 4 runs (100 to 103 atoms): 157 to 243 s each on 16 vCPUs (AMD EPYC).", "r²SCAN optical spectrum in VASP, 4 runs (100 to 103 atoms): 389 to 1,076 s each on 16 vCPUs (AMD EPYC, Intel Xeon)."]}